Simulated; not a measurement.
{"formula": "CdTe", "space_group": "Fm-3m", "property": "shifts of the vibrations at Γ with pressure", "method": {"name": "harmonic modes at Γ, from force constants by displacements in r²SCAN+rVV10, in cells with 2% less and more volume, with the shape and atoms relaxed", "program": "The DFT code, with our own scripts for the modes and their slopes", "known_error": "In our only test on a metal, Sb, the slope was nearly twice the measured one, while in 14 insulators without moments, half of 62 measured slopes, all under 10 cm⁻¹ per GPa, were met within 0.4."}, "notes": ["A Grüneisen parameter is −d ln ν/d ln V, and a slope is that times the frequency over the bulk modulus, both at zero pressure and 0 K.", "In our tests, two codes' Grüneisen parameters differed by up to 0.15 for lines above 170 cm⁻¹, and mostly by up to 0.4 for those from 90 to 150, and none under 90 was compared. For a line near 90 cm⁻¹ that pressure softens fast, they were −5.9 and −4.4.", "In our tests on 20 non-magnetic metals in r²SCAN, 1.5 times the k-points along each axis changed the highest line's Grüneisen parameter by 3% or less in 18, and by 10 and 14% in the other two.", "The k-points can move a metal's low modes far: in our tests a denser mesh raised one by half in one metal, and made a large imaginary one real in another.", "The values leave out spin–orbit coupling."], "caution": "Some of these results are doubtful; see the notes after them.", "values": {"highest_mode_slope_cm-1_per_GPa": 7.1, "highest_mode_gruneisen_parameter": 5.2, "least_gruneisen_parameter_of_modes_from_50_cm-1": 5.2, "modes": [{"frequency_cm-1": 78, "symmetry": "T1u", "allowed_in": "infrared", "gruneisen_parameter": 5.2, "slope_cm-1_per_GPa": 7.1, "kinetic_energy_and_motion": "Cd 53%, Te 47%"}], "bulk_modulus_GPa": 57}, "measured": ["Measured: bulk modulus 68.7 GPa (6-coordinate, high-pressure phase)."], "structure": {"cell": {"a": 6.044}, "sites": [["Cd", "4a", 0, 0, 0], ["Te", "4b", 0.5, 0.5, 0.5]], "relaxed_in": "r²SCAN+rVV10", "starting_structure": "a calculated one from the Materials Project"}, "ground_state": {"method": "r²SCAN+rVV10", "program": "dft", "energy_above_hull_meV_per_atom": 119, "magnetic_order": "none"}, "notes_on_the_results": {"notes": ["If it's really a metal, free electrons largely hide the infrared lines.", "Its harmonic spectrum, by frozen waves, has a mode of 24i cm⁻¹ at L, so the crystal may distort at 0 K, and all of this is for the undistorted structure.", "The remaining notes are on the crystal's structure and ground state.", "The crystal lies 119 meV per atom above another structure of this formula, a measured one (COD 9008840) in space group F-43m."]}, "run_times": {"this_property": ["r²SCAN+rVV10 relaxation in a fixed cell, 3 runs (2 atoms, 16×16×16 k-mesh, 1 step): 11 to 14 s each on 4 vCPUs (Intel Xeon), summing to 38 s.", "r²SCAN+rVV10 finite-difference Γ-point phonons with their ground state, 3 runs (2 atoms, 15×15×15 k-mesh): 16 to 30 s each on 16 vCPUs (Intel Xeon), summing to 69 s.", "Together these used 21 vCPU-minutes."]}}